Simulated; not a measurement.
{"formula": "MnS2", "space_group": "Pa-3", "property": "magnetic ordering temperature, exchange couplings and magnons", "method": {"name": "r²SCAN linear response, with a classical Monte Carlo", "program": "The DFT code and UppASD 6.0.2", "known_error": "On insulators it came within a fifth of the measured ordering temperature for 10 of 16 in our first test, but within a quarter for only 3 of 11 in a second, where it gave 0.5 to 5 times the measured one."}, "notes": ["These values belong to the calculated collinear order, which may well not be the real one, and another order would have others.", "The spins are turned slightly, with all the electrons free to relax, and the energy is mapped on E = −Σ J e·e over pairs of unit vectors, so a positive J favours parallel spins.", "The response is on a k-mesh of 75 points, with 252 empty bands and a smearing of 0.05 eV.", "The model leaves out anisotropy, which can hold a collinear order against a small gain.", "The Curie–Weiss temperature is much rougher than an ordering temperature, and can have the wrong sign where couplings compete.", "A coupling's neighbours are the number of such pairs that an atom of its first site has, on average.", "With the same couplings, quantum spins S would have mean-field and Curie–Weiss temperatures (S + 1)/S times as large as these classical ones.", "For Cr, Mn, Fe and Ni, r²SCAN's couplings are about 1.1 to 1.7 times too strong (judging by Alaei et al., arXiv:2504.15764). Classical spins order too low, which partly hides that in the temperature.", "The remaining notes are on the crystal's structure and ground state.", "A real form can lie above another if it is made at high pressure or temperature. DFT can also misrank two forms, as r²SCAN puts rutile above anatase, and hcp Co above bcc.", "r²SCAN can choose the wrong magnetic order, or give one to a crystal that really has none."], "caution": "Some of these results are doubtful; see the notes after them.", "values": {"neel_temperature_K": null, "mean_field_temperature_K": null, "curie_weiss_temperature_K": -623, "model_keeps_the_order": false, "magnon_bandwidth_meV": null, "mean_spins_with_what_they_induce_μB": {"Mn": 4.85}, "chief_couplings": [{"pair": "Mn–Mn", "distance_Å": 4.28, "neighbours": 12, "spins": "67% opposed", "J_meV": -12.0}, {"pair": "Mn–Mn", "distance_Å": 6.06, "neighbours": 4, "spins": "parallel", "J_meV": -1.8}, {"pair": "Mn–Mn", "distance_Å": 6.06, "neighbours": 2, "spins": "opposed", "J_meV": -1.2}, {"pair": "Mn–Mn", "distance_Å": 7.42, "neighbours": 24, "spins": "33% opposed", "J_meV": {"from": -0.31, "to": -0.03}}]}, "measured": ["Measured: Curie-Weiss temperature -592 K.", "Measured: Curie-Weiss temperature -592 K (hauerite (pyrite type), fit above 300 K, magnetic susceptibility)."], "structure": {"cell": {"a": 6.056}, "sites": [["Mn", "4a", 0, 0, 0], ["S", "8c", 0.4004, 0.4004, 0.4004]], "relaxed_in": "r²SCAN", "starting_structure": "a measured one from the Crystallography Open Database"}, "ground_state": {"method": "r²SCAN", "program": "dft", "energy_above_hull_meV_per_atom": 64, "magnetic_order": "antiferromagnetic"}, "notes_on_the_results": {"notes": ["In this calculation it is an insulator.", "All of one atom's couplings add up to: Mn +51.5 meV. In such a sum each counts as positive where it favours this order. The model fades them out between 7 and 14 Å, and each sum is of the faded ones, though the chief couplings are given whole. Pairs that the crystal's symmetry relates have different couplings in this order, which no Heisenberg model on a rigid lattice would give. One cause may be that the order strains the cell, so that the pairs' lengths differ from those listed by up to 0.03 Å. The couplings are therefore averaged for all but the magnons, and then add up to: Mn +44.5 meV. In the model, parallel spins lie 103 meV per spin above this order, with the structure held.", "Cooled in UppASD, the model ends in a spiral or canted state, 0.26 meV per spin below this order. That gain is 1.2% of the cooled state's energy. In that state the Mn–Mn pairs at 4.28 Å that are opposed in this order have a mean cosine of −0.50, and the Mn–Mn pairs at 4.28 Å that are parallel in this order have a mean cosine of 0.00.", "In a classical Monte Carlo (UppASD) the cooled state orders at 60 K, against 174 K in mean field. Since that state isn't the collinear order that was calculated, neither of its temperatures is given as a value. Couplings from small turns may not hold so far from the calculated order, so they suggest only that turning some spins would lower it.", "The remaining notes are on the crystal's structure and ground state.", "The crystal lies 64 meV per atom above another structure of this formula, one built by analogy with a form of VS₂, in space group P-3m1.", "In its magnetic order, a distortion shifts atoms by up to 0.02 Å, which is averaged out in the structure that is given.", "Without a U, the gap in r²SCAN of a compound with moments on an open d shell can be several times too narrow."]}, "run_times": {"this_property": ["r²SCAN single point (24 atoms, 48 k-points, spin-polarised, light settings): 10 s on 16 vCPUs (AMD EPYC).", "r²SCAN single point with exchange couplings (24 atoms, 75 k-points, spin-polarised): 9.4 min on 16 vCPUs (AMD EPYC).", "UppASD, classical Heisenberg Monte Carlo temperature scan with the model's ground state and spin waves (8 spins and 800 couplings per cell, supercells of some thousands of spins): 43 s on 16 vCPUs (AMD EPYC).", "Together these used 2.7 vCPU-hours."]}}